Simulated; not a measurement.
{"formula": "YInO3", "space_group": "P6_3cm", "property": "point defect", "of": {"defect": "Mg on Y's site", "site": ["Y", "2a", 0, 0, 0]}, "method": {"name": "r²SCAN supercell at one k-point, searched from several starting structures in PBEsol, corrected for its size, and set against HSE06's band edges, with the energies of the states that are stable or nearly so from a larger supercell of 210 atoms", "program": "VASP 6.6.1, with our DFT code for the band edges and the permittivity, and pydefect 0.10.1 for the correction", "known_error": "Twenty-four acceptors' levels were 0.26 eV from measured ones on average, and mostly too deep, and localised holes were up to 0.8 eV too deep; formation energies were 0.5 eV off for Schottky and Frenkel pairs, nearly all in halides, and a like calculation of neutral oxygen vacancies was 0.8 eV off; those tests had no larger supercell, with which 21 acceptors' error fell from 0.22 to 0.16 eV."}, "notes": ["O₂ is taken as no richer than at 1000 K and 1 bar, and all else is at 0 K.", "The remaining notes are on the crystal's structure and ground state.", "The gap in r²SCAN is typically 20 to 30% too narrow, by our tests."], "caution": "Some of these results are doubtful; see the notes after them.", "structure": {"cell": {"a": 6.288, "c": 12.27}, "sites": [["Y", "2a", 0, 0, 0], ["Y", "4b", "1/3", "2/3", 0.0356], ["In", "6c", 0.3334, 0, 0.2702], ["O", "2a", 0, 0, 0.3022], ["O", "4b", "1/3", "2/3", 0.2422], ["O", "6c", 0.3059, 0, 0.0991], ["O", "6c", 0.3622, 0, 0.4397]], "relaxed_in": "r²SCAN", "starting_structure": "a measured one from the Crystallography Open Database"}, "values": {"host_band_gap_eV": 3.57, "stable_charges": [2, 1, 0, -1], "transition_levels": [{"charges": "+2/+1", "above_valence_band_eV": 0.77, "below_conduction_band_eV": 2.8}, {"charges": "+1/0", "above_valence_band_eV": null, "below_conduction_band_eV": null}, {"charges": "0/-1", "above_valence_band_eV": 1.17, "below_conduction_band_eV": 2.39, "kind": "hole localised at the defect"}], "formation_energy_with_fermi_level_at_valence_band_top_eV": {"+2": 1.14, "+1": 1.91, "0": 2.7, "-1": 3.88}, "formation_energy_with_fermi_level_in_mid_gap_eV": 2.09, "growth_for_these_energies": {"favours_the_defect": "most", "chemical_potentials_from_elements_at_0_K_eV": {"Mg": -4.85, "Y": -8.03}, "in_equilibrium_with": ["O₂ gas at 1000 K and 1 bar", "solid Y₂O₃ from the Materials Project", "solid MgO from the Materials Project"]}, "unpaired_electrons": {"+2": 1, "+1": 0, "0": 1, "-1": 0}, "capture_of_a_carrier": {"charge_before": 0, "captures": "electron", "zero_phonon_line_eV": 2.39, "relaxation_energy_eV": 0.95, "mean_phonon_energy_meV": 47, "huang_rhys_factor": 19.9, "classical_barrier_to_nonradiative_capture_eV": 0.55, "emission_peak_if_radiative_eV": 1.45, "emission_width_at_300_K_eV": 0.59}}, "ground_state": {"method": "r²SCAN", "program": "our DFT code", "energy_above_hull_meV_per_atom": 4, "magnetic_order": "none"}, "notes_on_the_results": {"notes": ["Charges from +3 to −1 were calculated, in a supercell of 90 atoms whose images lie 10.9 Å apart. There, at one mean-value k-point, away from Γ, VASP relaxed 52 defect structures with PBEsol, and then, with r²SCAN, the best at each charge that the defect held. A relaxation stops, often at its first step in the second functional, once it is predicted to gain under 4 meV more in the first or 8 meV in the second, and that gain is counted. One that runs out of steps may have up to 50 meV left. The size correction (after Kumagai and Oba) uses a static permittivity of 12.5 to 12.7 by axis. Each of two sites of Y had its own search through the charges. The numbers here are for the site Y1, on which the defect costs least in r²SCAN, to within 0.05 eV, at a charge of 0.", "Aligned by the mean electrostatic potential, HSE06's valence-band top lies 0.69 eV below r²SCAN's, and its conduction-band bottom 0.24 eV above r²SCAN's, whose gap is 2.64 eV with the supercell's settings. Unless it is said below, a deep level stays put while those edges move, so its depth changes by that edge's shift.", "With r²SCAN, VASP also relaxed the states that are stable or nearly so in a larger supercell, of 210 atoms whose images lie 13.8 Å apart, and corrected them likewise. That changed their energies by 0.00 eV at +2, −0.06 eV at +1, −0.02 eV at 0, −0.02 eV at 0 with the hole trapped and −0.02 eV at −1. The results include those changes, while the structures, the relaxation that follows a capture and any other state's energy are the first cell's. Counting from the valence-band top, the first cell alone gave (+2/0) unsettled at 0.79 eV; (0/−1) at 1.17 eV.", "The level (+1/0) isn't settled, since if the localised hole comes out too deep, it comes out too near the valence band. The crossing (+1/−1) doesn't depend on that, and lies 0.99 eV above the valence-band top. At the level (0/−1) the hole is localised on a single O (one with 1 In, 1 Mg and 2 Y neighbours). Its energy is taken from the orbital that it empties, in the distorted cell with that orbital filled, since r²SCAN would spread it out, and moves with the valence-band top from r²SCAN to HSE06.", "At a charge of −1, it has 5 O at 2.09 to 2.55 Å, where Y had 7 O at 2.28 to 2.43 Å (of which 2 O are now 2.64 Å away). At a charge of +1, it has 6 O at 2.04 to 2.24 Å, where Y had 7 O at 2.28 to 2.43 Å (of which 1 O is now 3.34 Å away), and lies 0.4 Å off the site, and 2 O atoms have moved 0.9 Å off their sites, and two O have formed a bond of 1.54 Å. At a charge of +2, with one unpaired electron and 78% of the atoms' spin on two O, it has 6 O at 2.01 to 2.33 Å, where Y had 7 O at 2.28 to 2.43 Å (of which 1 O is now 2.97 Å away), and lies 0.5 Å off the site, and one O atom has moved 1.7 Å off its site, and two O have formed a bond of 1.45 Å. At a charge of 0 the defect has the localised hole. 75% of its orbital is on one O. The O's bond to In, of 2.05 Å, lengthens by 0.08 Å, its 2 bonds to Y, of 2.26 Å, lengthen by 0.11 Å, and its bond to Mg, of 2.55 Å, lengthens by 0.36 Å. The O moves 0.21 Å relative to those neighbours.", "These energies put the crystal 4 meV per atom above its competing phases of other formulas, which is within the functional's error, so it is taken as level with them, which narrows the chemical potentials' range or fixes them.", "At a charge of 0 the defect can capture an electron from the conduction-band bottom, which frees 2.39 eV. The atoms then move, by 2.9 amu^½ Å in mass-weighted distance, and give 0.95 eV to phonons, so the emission peaks at 1.45 eV. Of that relaxation, 0.30 eV is the correction for the cell's size, mostly for the ions' polarisation beyond it. The motion and its forces are only those within the cell. By the forces that set off that motion, the phonons' mean energy is 47 meV, and so the Huang–Rhys factor is 20. That makes the band 0.50 eV wide at half its height in the cold, and 0.59 eV at 300 K. The two states' parabolas cross 0.55 eV up, which is the classical barrier to capture without light. Any error in HSE06's gap passes into these energies. Stiff modes rule the phonons' mean energy, so the Huang–Rhys factor is a lower bound. In our tests in GaN, this method's emission peaks were 0.15 to 0.9 eV too low.", "The levels on the other site are only for information, and are from r²SCAN's energies in the first supercell, counted from HSE06's valence-band top. On Y2 it costs 0.11 eV less in mid-gap, and has (+2/+1) at 0.71 eV; (+1/0) at 0.85 eV; (0/−1) at 0.94 eV.", "By this method a hole also traps itself in the perfect crystal, by 0.37 eV, so no more than the rest of its depth binds it to the defect.", "These numbers aren't settled, and are only for information. Counted from the valence-band top, the runs put the level (+1/0) at 0.80 eV.", "The charges +1 and 0 are stable by 0.19 eV at most, which is within this method's error, so they may not all be stable. This Mg has no valence electron left to give once the defect's charge is −1, so at +1 the further holes are on the host's atoms. Only the nearest neighbours are listed, so longer bonds may be left out. An element's sites are numbered in the order in which the structure lists them. HSE06 often makes so wide a gap too narrow, by a few tenths of an eV or, in the widest, by over 2 eV, so levels may lie further from one edge or both than is given, and one just inside the true gap may be missed. The edges' error also passes into the formation energies of charged states, and of those with a shallow or localised carrier.", "The remaining notes are on the crystal's structure and ground state.", "Learned potentials relaxed some other structures of this formula and put them higher, and DFT didn't calculate them, so one may still be lower."]}, "run_times": {"this_property": ["Our DFT code, r²SCAN single point (30 atoms, 32 k-points): 22 s on 4 vCPUs (Intel Xeon 6975P-C).", "Our DFT code, HSE06 single point with band energies (30 atoms, 32 k-points, bands at 3 k-points): 97 s on 16 vCPUs (AMD EPYC).", "Our DFT code, r²SCAN single point with band energies (30 atoms, 75 k-points, bands at 4 k-points): 42 s on 4 vCPUs (Intel Xeon Platinum 8488C).", "Our DFT code, r²SCAN DFPT Γ-point phonons, permittivity and Born charges with their ground state (30 atoms, 75 k-points, further k-points of its own for the field's response): 14 min on 4 vCPUs (Intel Xeon Platinum 8375C).", "pydefect, finite-size charge corrections, 76 runs: 2 to 6 s each on 4 vCPUs, summing to 3.6 min.", "Its runs, timed or not, include those on the perfect crystal, and any on an element, but not those behind its hull of competing phases."]}}